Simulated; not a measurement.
{"film": "amorphous In–Ga–Zn oxide (In:Ga:Zn = 1:4:1)", "defect": "an oxygen vacancy", "method": "Plane-wave PAW DFT in VASP 6.6.1, with the potentials In_d, Ga_d_GW, Zn, O and H, at 450 eV, in a periodic amorphous cell of about 72 metal atoms, made self-consistent at the one k-point (¼, ¼, ¼). Each run begins with a rough one in PBEsol, which in a charged cell gives a BRMIX warning, as it starts from neutral atoms. Every run is a single point at a structure that r²SCAN relaxed in our DFT code, in a cell that a learned potential had quenched. A defect's structure is a minimum from a search about one site. It needn't be the lowest there, nor its charge the stable one. The cell has one defect for about 100 O, and a uniform background cancels any charge. Its O are matched to the perfect film's by the least movement, which also names any vacant site, and a distance from the defect is from the nearest of that site and its H. r²SCAN and LAK are meta-GGAs, and HSE06 is a screened hybrid. A quadrupole coupling, as NMR sees it, is C_Q = eQV_zz/h, where V_zz is the largest principal value in size of the electric field gradient at the nucleus, with the atoms at rest and no spin. η is that tensor's asymmetry, from 0 to 1, and near 1 the sign of C_Q means little. Q is 2.85783 for ²H, −25.58 for ¹⁷O, 772 for ¹¹⁵In, 107 for ⁷¹Ga and 122 for ⁶⁷Zn, in mb (Pyykkö, Mol. Phys. 116, 1328, 2018), the last good to 8%. The cores are frozen, so their polarisation is left out. The atoms described are any H, any hydroxyl's O, the nearest metal to any H on metal and, where electrons are trapped, the nearby metal or pair of metals whose spheres gain most s electrons in r²SCAN. Beside an H, those must also match the metals that hold the electrons in our DFT code. If that leaves no O or no metal, the most changed one is added, which is that within 4 Å whose 1s level the defect moves most, up or down. In, Ga and Zn count as bonded to O within 2.65, 2.35 and 2.5 Å, and to H within 2.45, 2.2 and 2.25, and H to O within 1.3.", "film's_making": "The film is modelled by 8 cubic, periodic and stoichiometric cells of 174 atoms, with no surface and no hydrogen of their own. A learned potential cooled each from a melt, at 10 K/ps from 1,900 to 700 K, at no pressure. r²SCAN relaxed the cells to zero pressure, though a cube keeps a shear stress of about 1 GPa, and aged them: it put a vacancy (neutral, and +2) or a proton at each O, or a hydride beside each metal atom, relaxed, undid that and relaxed again, and kept any form that was over 0.04 eV lower with no O–O or metal–metal bond. A wider search can still find lower ones. A sputtered or ALD film isn't made so, and its structure may differ.", "known_errors": "Against PySCF's r²SCAN with all electrons in 11 small molecules, the gradients at In, Ga and Zn were on average 10 to 12% too small with the usual potentials, and 2 to 4% with semicore ones, which free the next s and p shells. With either they were about 4% too small at O, and 3% too large at H. In four cells of amorphous InGaZnO₄, semicore potentials raised In's by 10%, Ga's by 9% and Zn's by 4%. No value here is corrected for that. In five defects' cells with the usual potentials, a cutoff of 600 eV or four k-points moved an element's in r²SCAN by under 1% on average. No larger cell was tried, and no second code has repeated a film.", "lab_check": "Against seven measured couplings of Zn, Ga and O in crystalline oxides and hydroxides, r²SCAN's median miss was 20%, which misses our bar of 15%, LAK's 20% and HSE06's 18%. r²SCAN's were 20 to 26% too small at three Ga, 43% at the one Zn, and up to 17% too large at three O. With semicore potentials, which we tried afterwards, its median miss was 18%. We found none at In or H, or in a film.", "series": "Quadrupole couplings: oxygen vacancies in amorphous In–Ga–Zn oxide (In:Ga:Zn = 1:4:1)", "cell": {"name": "cell 8, site 73", "atoms_with_no_defect": "In12 Ga48 Zn12 O102", "side_Å": 12.8, "film's_density_g/cm³": 5.53}, "charge": "0", "metals_about_the_vacant_site_in_the_perfect_film": "InGa2", "atoms_within_4_Å_of_the_defect_or_described_below,_by_their_numbers_in_this_cell,_xyz_in_Å": "the vacant site: 0.00 0.00 0.00; Ga 43: -1.31 -0.18 0.26; In 8: 1.06 -0.45 -1.57; Ga 32: 1.36 1.06 1.04; O 79: 1.42 1.96 -0.64; O 114: 2.44 -0.42 0.57; O 128: -1.94 0.96 1.71; O 115: 0.76 0.45 2.64; O 138: -2.58 0.50 -0.95; O 100: -2.06 -1.97 0.08; O 163: -0.69 -0.92 -2.78; Zn 65: 1.82 -2.09 1.80; Ga 35: -1.89 0.45 -2.73; O 151: 0.12 -2.94 1.71; O 80: 2.09 -2.30 -1.52; Ga 50: -0.89 -3.42 0.30; O 167: -0.97 2.02 -2.77; In 4: -0.08 3.34 -1.28; O 139: 2.25 0.57 -2.94; O 97: -1.88 3.29 -0.15; O 131: 2.64 2.32 1.51; Ga 15: -2.91 2.38 1.08; In 3: -1.16 0.81 3.69; O 156: -0.29 -3.70 -1.43; O 78: -1.70 -1.22 3.41", "nuclei": [{"nucleus": "¹⁷O of atom 79", "is": "the most changed O within 4 Å", "neighbours_(and_how_many_O_each_metal_has)": "Ga at 1.90 Å (4 O), Ga at 1.99 Å (5 O), In at 2.14 Å (6 O), In at 2.60 Å (5 O)", "from_the_defect_Å": 2.51, "in_the_perfect_film": "Ga at 1.91 Å (5 O), Ga at 1.97 Å (5 O), In at 2.12 Å (6 O)", "moved_from_there_Å": 0.14, "in_the_perfect_film_in_r²SCAN": {"C_Q_MHz": 3.62, "η": 0.53}, "C_Q_MHz": {"r²SCAN": 3.39, "LAK": 3.21, "HSE06": 3.51}, "η": {"r²SCAN": 0.53, "LAK": 0.58, "HSE06": 0.46}}, {"nucleus": "⁷¹Ga of atom 43", "is": "a metal with a share of the trapped electrons", "neighbours": "O at 1.88, 1.95 and 1.95 Å; nearest metal In at 3.01 Å", "from_the_defect_Å": 1.35, "in_the_perfect_film": "O at 1.81, 1.86, 1.87 and 1.88 Å; nearest metal Ga at 3.01 Å", "moved_from_there_Å": 0.5, "s_electrons_gained_in_r²SCAN": 0.12, "in_the_perfect_film_in_r²SCAN": {"C_Q_MHz": 16.5, "η": 0.41}, "C_Q_MHz": {"r²SCAN": -17.1, "LAK": -18.6, "HSE06": -17.5}, "η": {"r²SCAN": 1.0, "LAK": 0.9, "HSE06": 0.98}}, {"nucleus": "¹¹⁵In of atom 8", "is": "a metal with a share of the trapped electrons", "neighbours": "O at 2.08, 2.12, 2.18, 2.54 and 2.60 Å; nearest metal Ga at 3.01 Å", "from_the_defect_Å": 1.94, "in_the_perfect_film": "O at 2.04, 2.09, 2.12 and 2.14 Å; nearest metal Ga at 3.08 Å", "moved_from_there_Å": 0.18, "s_electrons_gained_in_r²SCAN": 0.05, "in_the_perfect_film_in_r²SCAN": {"C_Q_MHz": -208, "η": 0.85}, "C_Q_MHz": {"r²SCAN": -158, "LAK": -163, "HSE06": -168}, "η": {"r²SCAN": 0.85, "LAK": 0.79, "HSE06": 0.8}}], "other_atoms_within_4_Å": {"columns": "the atom (and its neighbours), its distance from the defect in Å, C_Q in MHz in the perfect film in r²SCAN, the same here in r²SCAN, LAK and HSE06, and η here in r²SCAN", "rows": ["Ga 32 (4 O, was 5 O) 2.02 19.7 -22.2 -22.4 -23.4 0.81", "O 114 (InGa2Zn, was Ga2Zn) 2.54 3.81 -3.54 -3.38 -3.63 0.78", "O 128 (InGa2) 2.76 5.29 5.16 4.78 5.43 0.39", "O 115 (InGa2) 2.78 3.75 -3.57 -3.37 3.75 1.00", "O 138 (Ga3) 2.80 4.82 4.90 4.65 5.05 0.72", "O 100 (Ga3) 2.85 5.99 5.80 5.51 5.98 0.35", "O 163 (InGaZn) 3.00 5.41 5.28 4.98 5.41 0.39", "Zn 65 (4 O) 3.30 -23.9 -25.5 -25.8 -26.5 0.47", "Ga 35 (4 O) 3.35 20.3 20.6 20.8 21.4 0.24", "O 151 (InGaZn) 3.40 5.19 5.25 4.86 5.41 0.83", "O 80 (InGa2) 3.46 5.57 5.41 5.02 5.66 0.67", "Ga 50 (4 O) 3.55 -18.8 -16.8 -16.9 -17.9 0.36", "O 167 (InGa2) 3.57 5.20 5.22 4.90 5.40 0.23", "In 4 (6 O) 3.58 161 174 173 182 0.36", "O 139 (InGaZn) 3.74 5.25 5.44 5.17 5.62 0.66", "O 97 (InGa2) 3.80 6.36 6.21 5.80 6.40 0.51", "O 131 (Ga3) 3.82 4.89 4.77 4.42 4.97 0.65", "Ga 15 (4 O) 3.91 13.0 13.2 13.2 13.6 0.63", "In 3 (6 O) 3.95 -121 -166 -165 -175 0.63", "O 156 (Ga2Zn) 3.98 5.62 5.60 5.32 5.73 0.73", "O 78 (In2Ga) 4.00 4.84 5.90 5.52 6.11 0.36"]}, "run_times": ["r²SCAN ground state, with core levels and field gradients, in VASP, 2 runs (173 to 174 atoms): 799 to 921 s each on 16 vCPUs (AMD EPYC).", "LAK ground state, with core levels and field gradients, in VASP (173 atoms): 886 s on 16 vCPUs (AMD EPYC).", "HSE06 ground state, with core levels and field gradients, in VASP (173 atoms): 3,228 s on 16 vCPUs (Intel Xeon)."]}